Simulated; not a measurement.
{"material": "amorphous Sb₂₅Ag₅Se₅₀Te₂₀", "nominal_atomic_percent": {"Ag": 5.0, "Sb": 25.0, "Se": 50.0, "Te": 20.0}, "how_its_cells_were_made": "The learned potential PET-MAD-S 1.6 cooled 6 melts of about 100 atoms (starting temperature 900 to 1000 K) at 7.4 to 7.9 K/ps, under 1 GPa and with its pressure corrected to DFT's, to 45% of their starting temperature, and then to 300 K in a few ps. VASP, in r²SCAN+rVV10 without spin, then relaxed each glass's atoms and volume at 0 K. The melts were cooled under a load, which was chosen to bring six trial glasses near their measured densities. So fast a quench leaves more disorder than a real glass has, and the composition may really crystallise or unmix.", "cell": "Number 4 of 6. One cell's values scatter about the glass's.", "atoms_in_the_cell": {"Ag": 5, "Sb": 25, "Se": 50, "Te": 20}, "structure": {"method": "A learned potential's quench, last relaxed in r²SCAN+rVV10 by our DFT code.", "cubic_cell_side_angstrom": 14.593, "positions_angstrom": {"Ag": [[8.7, 1.54, 10.75], [6.33, 12.03, 3.21], [7.75, 10.47, 7.04], [9.3, 12.75, 4.56], [0.95, 6.79, 0.9]], "Sb": [[9.01, 1.74, 3.05], [3.96, 10.95, 9.61], [2.13, 3.6, 4.46], [7.66, 4.63, 8.08], [12.27, 0.23, 2.18], [2.08, 7.55, 11.13], [1.97, 0.48, 7.61], [12.91, 6.32, 12.6], [13.32, 12.66, 8.64], [13.81, 9.61, 6.12], [5.28, 9.23, 12.74], [2.58, 9.21, 3.93], [13.39, 6.56, 3.87], [1.66, 10.85, 0.65], [1.42, 5.71, 7.38], [5.25, 7.93, 7.2], [7.87, 5.31, 4.44], [12.79, 3.08, 10.18], [13.68, 3.11, 14.27], [11.44, 14.25, 12.09], [4.69, 2.9, 10.76], [8.13, 9.88, 0.77], [0.96, 13.41, 12.46], [9.65, 6.26, 1.17], [7.72, 12.2, 10.11]], "Se": [[12.9, 4.08, 4.44], [3.21, 14.55, 13.26], [5.72, 9.13, 10.15], [3.57, 11.7, 3.77], [10.03, 6.63, 3.72], [2.55, 8.02, 7.32], [5.65, 8.03, 4.54], [1.37, 6.36, 3.48], [6.67, 2.19, 9.27], [11.16, 1.12, 9.7], [10.54, 12.8, 1.41], [11.21, 4.71, 8.76], [10.94, 8.54, 0.68], [8.97, 3.54, 6.04], [13.1, 5.57, 0.59], [7.03, 14.13, 4.51], [5.05, 5.51, 10.5], [7.72, 10.18, 12.75], [3.97, 4.47, 2.89], [3.21, 10.84, 12.42], [11.24, 9.58, 5.78], [11.0, 8.05, 12.94], [8.72, 13.68, 12.01], [11.65, 3.8, 12.48], [1.12, 3.69, 12.62], [14.51, 9.11, 14.34], [14.38, 0.59, 6.23], [14.13, 0.97, 12.16], [11.16, 11.95, 13.98], [12.42, 12.11, 11.03], [2.32, 1.45, 0.23], [1.13, 2.55, 8.84], [6.13, 13.68, 1.11], [10.83, 2.19, 1.18], [8.17, 0.17, 0.93], [7.63, 4.03, 2.11], [5.29, 13.15, 10.21], [13.74, 10.07, 8.65], [0.54, 5.89, 9.85], [14.57, 8.94, 11.98], [5.16, 10.68, 7.15], [0.03, 12.98, 0.32], [5.69, 2.5, 13.25], [7.29, 7.42, 0.98], [5.55, 4.97, 6.59], [11.07, 0.3, 4.41], [3.32, 1.11, 4.19], [13.46, 7.02, 6.47], [1.26, 13.14, 9.26], [0.32, 10.14, 2.82]], "Te": [[2.34, 11.97, 6.0], [14.42, 2.65, 2.93], [10.82, 10.71, 3.46], [2.39, 5.78, 13.4], [1.78, 14.51, 2.18], [10.04, 11.92, 7.19], [5.37, 2.3, 3.03], [8.64, 5.2, 12.23], [8.18, 2.57, 13.26], [6.11, 14.15, 6.82], [9.13, 8.01, 10.0], [11.72, 7.06, 9.65], [14.44, 12.89, 4.99], [8.54, 7.57, 7.35], [6.14, 6.11, 12.78], [3.68, 8.37, 1.42], [3.5, 3.65, 7.85], [7.54, 9.79, 4.24], [8.59, 14.18, 8.15], [5.3, 10.7, 1.0]]}}, "density": {"method": "The volume that VASP's r²SCAN+rVV10 gave after the learned potential's quench.", "known_error": "It was about 4% under the measured density in 32 chalcogenide glasses and films.", "g_per_cm3": 5.39}, "thermal_conductivity": {"method": "Calculated by the harmonic theory of Allen and Feldman, in r²SCAN+rVV10 without spin, by our plane-wave PAW DFT code. That relaxed the cell's atoms again at its volume, to 0.003 eV/Å, and found its force constants by perturbation theory, at 420 eV and Γ. They were interpolated to 4×4×4 wavevectors. The long-ranged forces of the Born charges are left out in this cell, where the filled and empty levels at that k-point, which may be a defect's, lie within 0.5 eV, and the levels there are smeared by 0.05 eV. A mode's diffusivity sums its couplings to the others by the heat flux, and we gave that sum's delta function a Gaussian's standard deviation of 0.31 meV, which is four spacings of the lower half of the modes. The modes have Bose–Einstein statistics, and the structure is frozen at every temperature. Anharmonicity, the long free paths of sound waves, any electrons' heat and a film's interfaces are left out.", "known_error": "It usually reads low, and it failed its check on changes. For about 35 chalcogenide glasses and films at room temperature, it gave a median of about 0.75 of the measured value, and 0.6 to 1.15 for eight in ten. Most bulk selenides read about 0.7, as did Ge₂Sb₂Te₅, the best-measured film, while one laboratory's films and two Te-rich glasses mostly read high. It followed the changes among bulk Ge–Ga–Se glasses, but among like tellurides it did worse than assuming none. Other temperatures are unchecked, and many such glasses soften or crystallise below 600 K.", "cautions": ["Some of these results are doubtful; see the notes after them."], "at_300_k_w_per_m_k": 0.161, "along_x_y_and_z_at_300_k_w_per_m_k": [0.142, 0.173, 0.168], "by_temperature_w_per_m_k": {"100 K": 0.149, "150 K": 0.156, "200 K": 0.159, "250 K": 0.16, "300 K": 0.161, "400 K": 0.162, "500 K": 0.162, "600 K": 0.162}, "notes_on_the_results": {"cautions": ["In this cell, some interpolated modes away from Γ are imaginary, and are left out."]}}, "run_times": ["r²SCAN+rVV10 relaxation, perturbation theory and Allen–Feldman sums in our DFT code (100 atoms): 4,411 s on 16 vCPUs (AMD EPYC)."]}